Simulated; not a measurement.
{"formula": "Bi2SeS2", "space_group": "Immm", "property": "Seebeck coefficient against doping and temperature", "of": {"carriers": "electrons"}, "method": {"name": "Boltzmann equation at a constant relaxation time, on r²SCAN's bands with spin–orbit coupling and without rVV10", "program": "The DFT code and BoltzTraP2 26.3.1", "known_error": "In our tests on 18 doped crystals with gaps under 1 eV in r²SCAN, it missed 76 measured coefficients by 24 μV/K in the median, and nine in ten by under 100."}, "notes": ["BoltzTraP2 interpolated the bands from 585 k-points that symmetry leaves distinct, and misses further points near the edges by about 1 meV.", "Each mass is that of one parabolic band with as many electrons and the same conductivity or Seebeck coefficient. Those are of the electrons alone, and count the undoped crystal's own among them.", "The values without an axis are for grains of all orientations side by side.", "While one sign of carrier conducts, the coefficient depends on how the relaxation time changes with energy, and not on its length. The second set of values has scattering in proportion to the density of states, which in doped crystals missed measurements by more, nearly always falling short, and sometimes had the wrong sign.", "The highest power factor is sought among the dopings of 10¹⁷ to 10²¹ per cm³ that give the coefficient the carriers' own sign, and leave the Fermi level within 0.5 eV of the gap.", "Doping only moves the Fermi level in the static crystal's bands, which is crude at 10²¹ per cm³. Phonon drag and polarons are left out, and whether the crystal can be so doped or so heated isn't calculated.", "The remaining notes are on the crystal's structure and ground state.", "The ground state's two gaps alone don't show whether spin–orbit coupling has inverted the bands.", "Without spin–orbit coupling, the gap in r²SCAN+rVV10 of a compound of Pb, Bi or Po can be far wider than the real one, as it is in PbTe and Bi₂Te₃.", "With spin–orbit coupling a gap in r²SCAN+rVV10 is usually too narrow, unless the bands are inverted, so it needn't be nearer the real one than the gap without."], "caution": "Some of these results are doubtful; see the notes after them.", "structure": {"cell": {"a": 4.084, "b": 5.56, "c": 12.974}, "sites": [["Bi", "4i", 0, 0, 0.1607], ["Se", "2b", 0, 0.5, 0.5], ["S", "4j", 0.5, 0, 0.3082]], "relaxed_in": "r²SCAN+rVV10", "starting_structure": "a calculated one from the Open Quantum Materials Database"}, "values": {"net_doping_per_cm3": [1e+18, 1e+19, 1e+20, 1e+21], "seebeck_coefficient_microvolt_per_K": {"300 K": [-399, -218, -93, -29], "600 K": [-142, -304, -157, -56], "900 K": [-80, -164, -201, -80]}, "seebeck_coefficient_with_scattering_by_density_of_states_microvolt_per_K": {"300 K": [-312, -133, -46, 0], "600 K": [-200, -226, -95, -5], "900 K": [-149, -178, -132, -17]}, "seebeck_coefficient_by_axis_microvolt_per_K": {"a": {"300 K": [-453, -272, -115, -21], "600 K": [-326, -353, -174, -41], "900 K": [-224, -267, -210, -62]}, "b": {"300 K": [-375, -190, -68, -40], "600 K": [-29, -260, -137, -75], "900 K": [29, -70, -189, -101]}, "c": {"300 K": [-433, -252, -108, -20], "600 K": [-262, -337, -169, -41], "900 K": [-195, -246, -207, -64]}}, "conductivity_over_relaxation_time_1e18_per_ohm_m_s": {"300 K": [0.14, 1.3, 11, 72], "600 K": [0.38, 1.1, 9.8, 70], "900 K": [2.0, 2.3, 9.2, 68]}, "conductivity_over_relaxation_time_by_axis_1e18_per_ohm_m_s": {"a": {"300 K": [0.084, 0.88, 12, 79], "600 K": [0.29, 1.1, 11, 76], "900 K": [1.7, 2.1, 10, 72]}, "b": {"300 K": [0.26, 2.4, 14, 93], "600 K": [0.68, 1.7, 12, 93], "900 K": [3.2, 3.4, 11, 92]}, "c": {"300 K": [0.057, 0.58, 6.5, 44], "600 K": [0.19, 0.64, 6.2, 42], "900 K": [1.0, 1.2, 5.8, 40]}}, "undoped_seebeck_coefficient_microvolt_per_K": {"300 K": 6, "600 K": -43, "900 K": -69}, "undoped_seebeck_coefficient_with_scattering_by_density_of_states_microvolt_per_K": {"300 K": -143, "600 K": -148, "900 K": -144}, "undoped_seebeck_coefficient_by_axis_microvolt_per_K": {"a": {"300 K": -265, "600 K": -264, "900 K": -217}, "b": {"300 K": 86, "600 K": 74, "900 K": 41}, "c": {"300 K": -124, "600 K": -183, "900 K": -187}}, "undoped_conductivity_over_relaxation_time_1e18_per_ohm_m_s": {"300 K": 0.005, "600 K": 0.36, "900 K": 2.0}, "undoped_conductivity_over_relaxation_time_by_axis_1e18_per_ohm_m_s": {"a": {"300 K": 0.0024, "600 K": 0.25, "900 K": 1.6}, "b": {"300 K": 0.011, "600 K": 0.66, "900 K": 3.2}, "c": {"300 K": 0.0018, "600 K": 0.16, "900 K": 0.98}}, "undoped_carriers_of_each_sign_per_cm3": {"300 K": 1.9e+16, "600 K": 1.9e+18, "900 K": 1.3e+19}, "fermi_level_above_the_conduction_band_bottom_eV": {"300 K": [-0.05, 0.02, 0.13, 0.44], "600 K": [-0.13, -0.05, 0.1, 0.42], "900 K": [-0.12, -0.09, 0.06, 0.41]}, "conductivity_mass_in_electron_masses": {"300 K": [0.21, 0.22, 0.27, 0.39], "600 K": [0.26, 0.26, 0.29, 0.4], "900 K": [0.29, 0.29, 0.31, 0.42]}, "seebeck_mass_in_electron_masses": {"300 K": [0.48, 0.52, 0.71, 0.97], "600 K": [0.63, 0.64, 0.71, 0.94], "900 K": [0.71, 0.71, 0.74, 0.93]}, "highest_power_factor_over_relaxation_time_1e10_W_per_m_K2_s": {"300 K": 9.3, "600 K": 25, "900 K": 45}, "doping_at_that_power_factor_per_cm3": {"300 K": 8e+19, "600 K": 1e+20, "900 K": 4e+20}, "seebeck_coefficient_at_that_power_factor_microvolt_per_K": {"300 K": -106, "600 K": -140, "900 K": -115}, "gap_of_these_bands_eV": 0.32}, "ground_state": {"method": "r²SCAN+rVV10", "program": "dft", "energy_above_hull_meV_per_atom": 81, "magnetic_order": "none"}, "notes_on_the_results": {"notes": ["The undoped crystal's own electrons and holes change the coefficient by 10 μV/K or more up to 10¹⁹ per cm³ at 600 K and up to 10¹⁹ at 900 K, and the second set's often at heavier doping and lower temperature too. Those values hang on the gap, and on giving electrons and holes the same relaxation time. r²SCAN usually makes a gap too narrow. HSE06 gives these bands a gap of 0.41 eV.", "The bands have a gap of 0.32 eV, against a gap of 1.07 eV without spin–orbit coupling.", "Within 0.3 eV of their bottom, the conduction bands have minima at a point near k = (0, 0.58, 0) (2 valleys) and at the zone-boundary point k = (0, 0, 1) (one valley, 0.07 eV higher). Here k is in the reciprocal axes of the conventional cell. Valleys with a barrier of under 15 meV between them count as one.", "The undoped values hang on the gap, and the coefficient above all on the assumption that electrons and holes have the same relaxation time. At 300 K the two sets disagree even in its sign, so the bands alone don't settle it. At 300 K they hold only for a perfect crystal, since a real one's defects can outnumber so few carriers.", "The remaining notes are on the crystal's structure and ground state.", "The crystal's relaxation began in space group Pnnm with 10 atoms in the primitive cell, and ended within 0.03 Å of the higher symmetry of space group Immm.", "Another structure of this formula, one built by analogy with a form of Bi₂Te₂Se, in space group R-3m, lies 39 meV per atom below the crystal."]}, "run_times": {"this_property": ["r²SCAN single point, 2 runs (5 atoms): 11 s (64 k-points) and 11 s (243 k-points) on 4 vCPUs (AMD EPYC).", "r²SCAN single point with band energies, 5 runs (5 atoms, 64 k-points): from 8 s (bands at 17 k-points) to 17 s (bands at 98 k-points) on 4 vCPUs (AMD EPYC), summing to 55 s.", "r²SCAN+SOC single point with band energies, 4 runs (5 atoms, 64 k-points): from 6 s (bands at 50 k-points) to 15 s (bands at 163 k-points) on 16 vCPUs, summing to 42 s.", "BoltzTraP2, band interpolation and Boltzmann transport (5 atoms, 5 bands, 585 irreducible k-points): 17 s on 4 vCPUs (Intel Xeon).", "BoltzTraP2, band interpolation and search for valleys (5 atoms, 5 bands, 585 irreducible k-points): 15 s on 4 vCPUs (Intel Xeon).", "Together these used 18 vCPU-minutes."]}}